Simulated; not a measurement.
{"formula": "NiPt", "space_group": "P4/mmm", "property": "dilute substitutional solute", "of": {"solute": "Ti"}, "method": {"name": "r²SCAN supercell, relaxed in a fixed cell and corrected for its strain", "program": "dft", "known_error": "In pure non-magnetic metals, plain r²SCAN missed 22 measured heats of solution by 0.13 eV on average and up to 0.5, 32 changes of volume by 0.6 Å³ and up to 3.8, with transition metals' the worst, and 18 bindings with a vacancy by 0.07 eV and up to 0.2, and all three heats at saturation were 0.3 to 0.7 eV too high; no compound was checked; no magnet was checked in this functional."}, "notes": ["Those differ slightly, which adds to the error of any difference between the runs, and can by itself fail a check.", "One atom of Ti took the place of one of Ni or Pt in a ferromagnetic supercell of 64 atoms that repeats every 10.5 Å, and the atoms were relaxed in the fixed cell. Each of two unlike sites was calculated.", "No site between the atoms was calculated. Each relaxation kept its starting symmetry, so a lower form with less would have been missed. Zero-point motion and the entropy of vibrations are left out.", "The values leave out spin–orbit coupling.", "The remaining notes are on the crystal's structure and ground state.", "r²SCAN can give a metal moments that are too large, or that the real one lacks, and can choose the wrong order."], "caution": "The crystal's structure or ground state is in some doubt; see the notes after the results.", "values": {"replaces": "Ni", "heat_of_solution_from_its_element_eV": -2.97, "chemical_potential_of_the_replaced_atom_for_that_heat_from_its_element_eV": -0.16, "heat_of_solution_at_saturation_eV": 0.16, "change_of_volume_Å3_per_solute_atom": 4.4, "solute_moment_μB": -0.2}, "structure": {"cell": {"a": 2.71, "c": 3.572}, "sites": [["Ni", "1a", 0, 0, 0], ["Pt", "1d", 0.5, 0.5, 0.5]], "relaxed_in": "r²SCAN", "starting_structure": "a calculated one from the Materials Project"}, "ground_state": {"method": "r²SCAN", "program": "dft", "energy_above_hull_meV_per_atom": 0, "magnetic_order": "ferromagnetic"}, "notes_on_the_results": {"notes": ["Its heat of solution on Ni is −2.97 eV, counted from ω-Ti (space group P6/mmm, lower in r²SCAN than its usual form), so dissolving it gives off heat. That is for the growth of the host that favours the solute most, with a chemical potential, counted from the element at 0 K, of −0.16 eV for Ni, in equilibrium with solid Ni₃Pt₅ from Alexandria. It would be −2.00 eV on Pt, in the growth that favours each. So those differences aren't site preferences. In a growth in which the host is poorest in Ni, the Ti prefers the site of Ni to that of Pt by 1.08 eV. In a growth in which the host is poorest in Pt, the Ti prefers the site of Ni to that of Pt by 0.86 eV. At saturation the heat on Ni is 0.16 eV, with chemical potentials, counted from the elements at 0 K, of −3.02 eV for Ti and −0.05 eV for Ni, in equilibrium with solid Ni₃Pt from the Materials Project and solid TiPt₃ from the Materials Project. The higher that is, the less dissolves.", "Relaxing moves the nearest atoms: 8 Pt by under 0.01 Å on average; 4 Ni by 0.02 Å outwards on average. By the cell's stress and the host's bulk modulus, each atom of Ti would swell the crystal by 4.4 Å³, or 34% of a mean atom's volume. For the fixed cell's strain, 0.01 eV has been taken off its energy there. The Ti has a moment of 0.18 μB, against the host's. It changes the crystal's net moment by −2.35 μB.", "The remaining notes are on the crystal's structure and ground state.", "Learned potentials relaxed some other structures of this formula and put them higher, and DFT didn't calculate them, so one may still be lower."]}, "run_times": {"this_property": ["Choice of a supercell: 3 s on 16 vCPUs (Intel Xeon).", "r²SCAN single point, 3 runs (2 atoms, 6,144 k-points, spin-polarised): 10 to 19 s each on 4 vCPUs (AMD EPYC), summing to 46 s.", "r²SCAN single point, 6 runs (64 atoms, spin-polarised): from 74 s (3×3×3 k-mesh) to 6.5 min (192 k-points) on 16 vCPUs (AMD EPYC), summing to 21 min.", "r²SCAN relaxation in a fixed cell, 4 runs (64 atoms, 3×3×3 k-mesh, spin-polarised): from 1.8 min (4 steps) to 10 min (9 steps) on 16 vCPUs (AMD EPYC), summing to 16 min.", "r²SCAN single point (64 atoms, 3×3×3 k-mesh, spin-polarised): 5.0 min on 16 vCPUs (AMD EPYC).", "Together these used 11 vCPU-hours.", "Its runs, timed or not, include those on the perfect crystal, but not any shared ones behind its elements' energies and its competing phases."]}}